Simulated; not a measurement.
{"formula": "Y3IrPdAgIn3", "space_group": "P-6", "property": "Bader charges", "method": {"name": "r²SCAN, with Bader's analysis of the density", "program": "our DFT code", "known_error": "In our tests on over 100 crystals, our DFT code's and VASP's mean charges of an element differed by 0.01 e in the median, and by about 0.3 e at most, in perchlorates, where our DFT code's match a calculation with all the electrons."}, "notes": ["A Bader charge is not an oxidation state: in a salt it's usually smaller, and in an alloy it also counts how the atoms share the space.", "Our own script averages the atoms' charges, and gives any maximum of the density on a bond between two like atoms of a non-metal or metalloid to those atoms.", "Electrons between the atoms, as in an electride, count as an atom's unless the density has a maximum there.", "The values leave out spin–orbit coupling."], "structure": {"cell": {"a": 7.767, "c": 3.798}, "sites": [["Y", "3j", 0.0671, 0.3156, 0], ["Ir", "1b", 0, 0, 0.5], ["Pd", "1d", "1/3", "2/3", 0.5], ["Ag", "1e", "2/3", "1/3", 0], ["In", "3k", 0.4006, 0.3391, 0.5]], "relaxed_in": "r²SCAN", "starting_structure": "a calculated one from the Open Quantum Materials Database"}, "values": {"mean_charges_e": {"Y": 1.68, "Ir": -2.08, "Pd": -1.35, "Ag": -0.89, "In": -0.24}, "mean_basin_volumes_Å3": {"Y": 15.8, "Ir": 29.0, "Pd": 26.9, "Ag": 22.7, "In": 24.1}}, "ground_state": {"method": "r²SCAN", "program": "our DFT code", "energy_above_hull_meV_per_atom": 0, "magnetic_order": "none"}, "run_times": {"this_property": ["Our DFT code, r²SCAN single point with Bader charges (9 atoms, 637 k-points): 64 s on 4 vCPUs (Intel Xeon)."]}}